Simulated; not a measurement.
{"film": "amorphous In–Zn oxide (In:Zn = 1:3)", "defect": "one H in an oxygen vacancy", "method": "Plane-wave PAW DFT in VASP 6.6.1, with the potentials In_d, Ga_d_GW, Zn, O and H, at 450 eV, in a periodic amorphous cell of about 72 metal atoms, made self-consistent at the one k-point (¼, ¼, ¼). Each run begins with a rough one in PBEsol, which in a charged cell gives a BRMIX warning, as it starts from neutral atoms. Every run is a single point at a structure that r²SCAN relaxed in our DFT code, in a cell that a learned potential had quenched. A defect's structure is a minimum from a search about one site. It needn't be the lowest there, nor its charge the stable one. The cell has one defect for about 100 O, and a uniform background cancels any charge. Its O are matched to the perfect film's by the least movement, which also names any vacant site, and a distance from the defect is from the nearest of that site and its H. r²SCAN and LAK are meta-GGAs, and HSE06 is a screened hybrid. A quadrupole coupling, as NMR sees it, is C_Q = eQV_zz/h, where V_zz is the largest principal value in size of the electric field gradient at the nucleus, with the atoms at rest and no spin. η is that tensor's asymmetry, from 0 to 1, and near 1 the sign of C_Q means little. Q is 2.85783 for ²H, −25.58 for ¹⁷O, 772 for ¹¹⁵In, 107 for ⁷¹Ga and 122 for ⁶⁷Zn, in mb (Pyykkö, Mol. Phys. 116, 1328, 2018), the last good to 8%. The cores are frozen, so their polarisation is left out. The atoms described are any H, any hydroxyl's O, the nearest metal to any H on metal and, where electrons are trapped, the nearby metal or pair of metals whose spheres gain most s electrons in r²SCAN. Beside an H, those must also match the metals that hold the electrons in our DFT code. If that leaves no O or no metal, the most changed one is added, which is that within 4 Å whose 1s level the defect moves most, up or down. In, Ga and Zn count as bonded to O within 2.65, 2.35 and 2.5 Å, and to H within 2.45, 2.2 and 2.25, and H to O within 1.3.", "film's_making": "The film is modelled by 7 cubic, periodic and stoichiometric cells of 153 atoms, with no surface and no hydrogen of their own. A learned potential cooled each from a melt, at 30 K/ps from 1,900 to 700 K, at no pressure. Most compositions were cooled more slowly, but those like this one then tend to crystallise. 3 more of this film's cells were dropped for beginning to crystallise. r²SCAN relaxed the cells to zero pressure, though a cube keeps a shear stress of about 1 GPa, and aged them: it put a vacancy (neutral, and +2) or a proton at each O, or a hydride beside each metal atom, relaxed, undid that and relaxed again, and kept any form that was over 0.04 eV lower with no O–O or metal–metal bond. A wider search can still find lower ones. A sputtered or ALD film isn't made so, and its structure may differ.", "known_errors": "Against PySCF's r²SCAN with all electrons in 11 small molecules, the gradients at In, Ga and Zn were on average 10 to 12% too small with the usual potentials, and 2 to 4% with semicore ones, which free the next s and p shells. With either they were about 4% too small at O, and 3% too large at H. In four cells of amorphous InGaZnO₄, semicore potentials raised In's by 10%, Ga's by 9% and Zn's by 4%. No value here is corrected for that. In five defects' cells with the usual potentials, a cutoff of 600 eV or four k-points moved an element's in r²SCAN by under 1% on average. No larger cell was tried, and no second code has repeated a film.", "lab_check": "Against seven measured couplings of Zn, Ga and O in crystalline oxides and hydroxides, r²SCAN's median miss was 20%, which misses our bar of 15%, LAK's 20% and HSE06's 18%. r²SCAN's were 20 to 26% too small at three Ga, 43% at the one Zn, and up to 17% too large at three O. With semicore potentials, which we tried afterwards, its median miss was 18%. We found none at In or H, or in a film.", "series": "Quadrupole couplings: single H atoms in oxygen vacancies in amorphous In–Zn oxide (In:Zn = 1:3)", "cell": {"name": "cell 3, site 134, from a later search", "atoms_with_no_defect": "In18 Zn54 O81", "side_Å": 12.39, "film's_density_g/cm³": 6.03}, "charge": "−1", "hydrogen_is": "H on metal", "metals_about_the_vacant_site_in_the_perfect_film": "InZn3", "atoms_within_4_Å_of_the_defect_or_described_below,_by_their_numbers_in_this_cell,_xyz_in_Å": "the vacant site: 1.20 -0.57 1.73; H 152: 0.00 0.00 0.00; Zn 50: 2.65 -0.69 2.38; Zn 48: 1.38 0.89 0.30; Zn 55: -0.64 0.13 -1.62; In 12: -0.03 -0.31 3.13; Zn 51: 1.38 -2.07 0.13; O 104: 2.36 -0.62 -0.57; O 82: 2.47 1.61 1.92; O 74: -2.01 1.39 -0.76; O 80: -1.53 0.79 1.94; Zn 61: -2.67 -0.33 0.42; O 143: 0.14 -2.69 3.09; O 129: -2.20 -1.19 -1.35; Zn 68: -1.40 2.36 0.77; O 93: 1.06 1.07 -2.56; O 97: 1.33 2.76 -0.30; O 84: 0.09 -1.66 -2.70; O 147: 2.99 -0.69 4.39; O 136: 4.40 -0.73 1.45; Zn 57: 1.73 -3.63 2.60; Zn 19: 1.80 -0.78 -2.57; O 115: -0.08 -3.24 0.04; Zn 42: 2.72 1.32 3.87; O 105: 0.89 1.14 4.52; O 151: 2.70 -3.38 0.82; Zn 66: -1.09 -2.80 -1.60; Zn 45: -1.21 -3.22 1.72; O 98: -2.68 -2.01 1.63; O 120: -1.54 -0.71 4.60; Zn 67: 2.44 2.45 -1.97", "about_this_form": ["This form is a minimum in r²SCAN, but not in HSE06. Relaxing it in HSE06 in our DFT code led to another structure, with a move of 0.5 Å. All values here, HSE06's included, are at r²SCAN's structure.", "In r²SCAN this form's highest filled level lies over the conduction edge or within 0.3 eV of it, so in a larger cell the band may take its electrons.", "Its H is bonded as at charge +1, and metals nearby trap the two further electrons. Except in Ga-rich films with no In, such forms nearly always lie over their site's form at +1 in HSE06, even with the Fermi level at the conduction edge."], "nuclei": [{"nucleus": "²H of atom 152", "is": "an H on metal", "neighbours_(and_how_many_O_each_metal_has)": "Zn at 1.67 Å (3 O), Zn at 1.74 Å (4 O); nearest O at 2.51 and 2.56 Å", "C_Q_MHz": {"r²SCAN": 0.048, "LAK": 0.049, "HSE06": 0.05}, "η": {"r²SCAN": 0.53, "LAK": 0.52, "HSE06": 0.54}}, {"nucleus": "¹⁷O of atom 147", "is": "the most changed O within 4 Å", "neighbours_(and_how_many_O_each_metal_has)": "Zn at 2.01 Å (4 O), Zn at 2.04 Å (3 O), Zn at 2.05 Å (4 O), Zn at 2.10 Å (4 O), Zn at 2.44 Å (5 O)", "from_the_defect_Å": 3.21, "in_the_perfect_film": "Zn at 1.91 Å (3 O), Zn at 2.01 Å (4 O), Zn at 2.08 Å (4 O), Zn at 2.11 Å (4 O), Zn at 2.47 Å (5 O)", "moved_from_there_Å": 0.04, "in_the_perfect_film_in_r²SCAN": {"C_Q_MHz": -4.02, "η": 0.88}, "C_Q_MHz": {"r²SCAN": -3.99, "LAK": -3.85, "HSE06": -4.13}, "η": {"r²SCAN": 0.77, "LAK": 0.76, "HSE06": 0.79}}, {"nucleus": "⁶⁷Zn of atom 48", "is": "the nearest metal to an H on metal", "neighbours": "O at 1.97, 2.00 and 2.09 Å; H at 1.67 Å; nearest metal Zn at 2.88 Å", "from_the_defect_Å": 1.67, "in_the_perfect_film": "O at 1.94, 1.96, 1.99 and 2.03 Å; nearest metal Zn at 2.90 Å", "moved_from_there_Å": 0.36, "in_the_perfect_film_in_r²SCAN": {"C_Q_MHz": 34.5, "η": 0.37}, "C_Q_MHz": {"r²SCAN": 21.9, "LAK": 22.4, "HSE06": 22.3}, "η": {"r²SCAN": 0.72, "LAK": 0.73, "HSE06": 0.76}}, {"nucleus": "¹¹⁵In of atom 12", "is": "a metal with a share of the trapped electrons", "neighbours": "O at 2.14, 2.20, 2.21 and 2.38 Å; nearest metal Zn at 2.81 Å", "from_the_defect_Å": 1.89, "in_the_perfect_film": "O at 2.08, 2.08, 2.15, 2.16 and 2.33 Å; nearest metal Zn at 3.12 Å", "moved_from_there_Å": 0.21, "s_electrons_gained_in_r²SCAN": 0.12, "in_the_perfect_film_in_r²SCAN": {"C_Q_MHz": -272, "η": 0.07}, "C_Q_MHz": {"r²SCAN": -231, "LAK": -245, "HSE06": -255}, "η": {"r²SCAN": 0.03, "LAK": 0.02, "HSE06": 0.03}}, {"nucleus": "⁶⁷Zn of atom 50", "is": "a metal with a share of the trapped electrons", "neighbours": "O at 1.97, 2.04 and 2.36 Å; nearest metal Zn at 2.51 Å", "from_the_defect_Å": 1.59, "in_the_perfect_film": "O at 1.91, 1.91 and 1.95 Å; nearest metal Zn at 2.57 Å", "moved_from_there_Å": 0.37, "s_electrons_gained_in_r²SCAN": 0.05, "in_the_perfect_film_in_r²SCAN": {"C_Q_MHz": 45.5, "η": 0.23}, "C_Q_MHz": {"r²SCAN": 25.6, "LAK": 26.8, "HSE06": 26.8}, "η": {"r²SCAN": 0.67, "LAK": 0.66, "HSE06": 0.67}}], "other_atoms_within_4_Å": {"columns": "the atom (and its neighbours), its distance from the defect in Å, C_Q in MHz in the perfect film in r²SCAN, the same here in r²SCAN, LAK and HSE06, and η here in r²SCAN", "rows": ["Zn 55 (4 O and 1 H, was 4 O) 1.74 49.0 16.5 16.4 16.4 0.38", "Zn 51 (3 O, was 4 O) 2.20 -25.9 44.5 44.8 45.0 0.75", "O 104 (Zn4) 2.51 2.66 2.74 2.68 2.74 0.39", "O 82 (Zn5, was Zn4) 2.53 1.89 1.56 1.51 1.57 0.61", "O 74 (InZn3) 2.56 2.65 1.92 1.76 -2.14 0.98", "O 80 (In2Zn2) 2.59 -1.95 -2.63 -2.43 -2.69 0.40", "Zn 61 (5 O) 2.73 12.4 12.1 12.4 12.2 0.58", "O 143 (InZn3) 2.73 1.91 2.08 2.10 2.23 0.65", "O 129 (Zn4) 2.84 -2.21 -2.20 -2.11 -2.26 0.38", "Zn 68 (4 O) 2.85 28.9 28.9 29.4 29.6 0.73", "O 93 (Zn4) 2.97 -2.45 1.79 1.71 1.86 0.91", "O 97 (Zn4) 3.08 3.35 3.20 3.02 3.26 0.54", "O 84 (Zn4) 3.17 2.71 3.13 2.91 3.26 0.59", "O 136 (In2Zn2) 3.21 -2.71 -3.01 -2.88 -3.14 0.56", "Zn 57 (4 O) 3.22 23.1 23.5 23.9 24.0 0.65", "Zn 19 (4 O) 3.24 -25.0 -26.2 -26.4 -27.5 0.93", "O 115 (Zn4) 3.24 1.96 -1.82 -1.74 -1.87 0.74", "Zn 42 (4 O) 3.24 21.4 -18.5 -18.7 -18.8 0.87", "O 105 (In2Zn2) 3.28 2.72 2.34 2.19 2.51 0.85", "O 151 (InZn4) 3.30 1.84 1.92 1.81 1.92 0.53", "Zn 66 (4 O) 3.40 13.9 14.5 14.8 14.9 0.83", "Zn 45 (4 O) 3.58 15.4 17.5 17.9 17.8 0.38", "O 98 (Zn4) 3.72 1.54 1.34 1.29 1.38 0.82", "O 120 (In2Zn) 3.97 4.05 3.87 3.58 4.09 0.91", "Zn 67 (5 O) 3.98 17.9 17.3 17.7 17.6 0.39"]}, "run_times": ["r²SCAN ground state, with core levels and field gradients, in VASP, 2 runs (153 atoms): 362 to 461 s each on 16 vCPUs (AMD EPYC).", "LAK ground state, with core levels and field gradients, in VASP (153 atoms): 707 s on 16 vCPUs (AMD EPYC).", "HSE06 ground state, with core levels and field gradients, in VASP (153 atoms): 1,980 s on 16 vCPUs (Intel Xeon)."]}